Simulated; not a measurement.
{"formula": "NiPd2Pt5", "space_group": "I4/mmm", "property": "Bader charges", "method": {"name": "r²SCAN, with Bader's analysis of the density", "program": "our DFT code", "known_error": "In our tests on over 100 crystals, our DFT code's and VASP's mean charges of an element differed by 0.01 e in the median, and by about 0.3 e at most, in perchlorates, where our DFT code's match a calculation with all the electrons."}, "notes": ["Sites are numbered by element in the order of the structure's list, and are given only where an element's atoms differ by 0.05 e or more.", "A Bader charge is not an oxidation state: in a salt it's usually smaller, and in an alloy it also counts how the atoms share the space.", "Our own script averages the atoms' charges, and gives any maximum of the density on a bond between two like atoms of a non-metal or metalloid to those atoms.", "Electrons between the atoms, as in an electride, count as an atom's unless the density has a maximum there.", "The values leave out spin–orbit coupling.", "The remaining notes are on the crystal's structure and ground state.", "r²SCAN can give a metal moments that are too large, or that the real one lacks, and can choose the wrong order."], "caution": "The crystal's structure or ground state is in some doubt; see the notes after the results.", "values": {"mean_charges_e": {"Ni": 0.59, "Pd": 0.1, "Pt": -0.16}, "charges_of_unlike_sites_e": {"Pt1": -0.1, "Pt2": -0.17}, "mean_basin_volumes_Å3": {"Ni": 9.8, "Pd": 14.1, "Pt": 16.0}}, "structure": {"cell": {"a": 3.889, "c": 15.585}, "sites": [["Ni", "2a", 0, 0, 0], ["Pd", "4e", 0, 0, 0.2524], ["Pt", "2b", 0, 0, 0.5], ["Pt", "8g", 0, 0.5, 0.1207]], "relaxed_in": "r²SCAN", "starting_structure": "a calculated one from the Alexandria database"}, "ground_state": {"method": "r²SCAN", "program": "our DFT code", "energy_above_hull_meV_per_atom": 0, "magnetic_order": "ferromagnetic", "kind_of_order_is_decided_in_this_method": false}, "notes_on_the_results": {"notes": ["The remaining notes are on the crystal's structure and ground state.", "A distortion to a lower symmetry strains the crystal by up to 0.3% and shifts atoms by up to 0.02 Å, which is averaged out in the structure that is given."]}, "run_times": {"this_property": ["Our DFT code, r²SCAN single point with Bader charges (16 atoms, 450 k-points, spin-polarised): 2.8 min on 16 vCPUs (AMD EPYC)."]}}